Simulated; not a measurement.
{"formula": "TaFe2Ir", "space_group": "P4/mmm", "property": "plasma frequency and Fermi velocity", "method": {"name": "r²SCAN", "program": "The DFT code and BoltzTraP2 26.3.1", "known_error": "In our tests on 28 metals, its plasma frequencies missed the measured ones by 13% in the median and were mostly too high, most of all in the magnets Fe and FeSn, at 1.7 and 2.6 times the measured."}, "notes": ["BoltzTraP2 interpolated the bands from 588 irreducible k-points. The sums over the Fermi surface are at 300 K, without spin–orbit coupling. The plasma frequency is Drude's, unscreened. All electrons are taken to have one mean free path λ, which isn't calculated. Correlations that make electrons heavier are left out.", "These are the figures of the magnetic order that is given, and can change much with that order.", "The remaining notes are on the crystal's structure and ground state.", "r²SCAN puts the magnetic metals Cr, Fe and Co too low in energy beside many of their compounds, so one that has been made can seem unstable, most of all where that element is among its competing phases.", "r²SCAN can give a metal moments that are too large, or that the real one lacks, and can choose the wrong order."], "values": {"plasma_frequency_eV": 5.13, "rms_fermi_velocity_1e5_m_per_s": 4.83, "resistivity_times_mean_free_path_1e-16_ohm_m2": 9.57, "lowest_plasma_frequency_eV": 5.07, "highest_plasma_frequency_eV": 5.26, "resistivity_times_mean_free_path_along_best_axis_1e-16_ohm_m2": 8.97, "resistivity_times_mean_free_path_along_worst_axis_1e-16_ohm_m2": 9.9}, "structure": {"cell": {"a": 3.861, "c": 3.66}, "sites": [["Ta", "1a", 0, 0, 0], ["Fe", "2e", 0, 0.5, 0.5], ["Ir", "1c", 0.5, 0.5, 0]], "relaxed_in": "r²SCAN", "starting_structure": "a calculated one from the Alexandria database"}, "ground_state": {"method": "r²SCAN", "program": "dft", "energy_above_hull_meV_per_atom": 101, "magnetic_order": "antiferromagnetic"}, "notes_on_the_results": {"notes": ["The plasma frequency is 5.07 eV in the ab plane and 5.26 along c, with a root mean square of 5.13. On their own k-mesh, these sums have 0.59 states per eV and atom at the Fermi level.", "The resistivity times λ is 9.90 × 10⁻¹⁶ Ω m² in the ab plane and 8.97 along c, with a harmonic mean of 9.57."]}, "run_times": {"this_property": ["r²SCAN single point with band energies, 3 runs (4 atoms, 3,744 k-points, spin-polarised): from 14 s (bands at 225 k-points) to 16 s (bands at 320 k-points) on 16 vCPUs (AMD EPYC), summing to 46 s.", "BoltzTraP2, band interpolation and Boltzmann transport, 2 runs (4 atoms, 12 bands): 13 s (225 irreducible k-points) and 16 s (588 irreducible k-points) on 4 vCPUs (Intel Xeon).", "Together these used 14 vCPU-minutes."]}}